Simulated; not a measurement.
{"material": "amorphous SiO₂/largely crystalline HfO₂ with an oxide layer of 75% Ca and 25% Na", "family": "dipole layers between amorphous silica and largely crystalline hafnia", "design": {"dopant": "Ca", "codopant": "Na", "share": 25}, "added_cations_1e14_per_cm2": {"Ca": 5.44, "Na": 1.81}, "method": "Learned potentials made this structure. NEP89 quenched the two films, and PET-MAD relaxed them, and then, with every mass set to 25 u, melted the middle of the stack at 5000 K, held it at 3200 K for 4.5 ps, cooled it to 1400 K in 9 ps and then to 100 K, and relaxed it. r²SCAN at 500 eV (PAW, Γ point, dipole correction) then relaxed it for up to 12 steps, towards 0.12 eV/Å. Atoms tagged 0 stayed where the potentials put them, and those tagged 2 moved as one body. The undoped stacks' and crystalline oxides' values were calculated beforehand in the DFT code, with the same PAW files. A threshold shift is the vacuum step of a blank, which is the same stack with a layer of HfO₂, less this stack's.", "check_against_measurements": "This method missed its check: for six elements, differences between mean shifts were 0.32 V off, where 0.25 was allowed and predicting no change gives 0.44. That supports a large change's direction, and not its size. The other quantities are unchecked. No measured shift was compared for Ca. No measured shift was compared for Na.", "limits": "There is no silicon channel, gate metal or fixed charge, and the layer was put at the interface by hand. The potentials have no explicit long-range electrostatics. PET-MAD's energies favour large dipoles more than r²SCAN's do, so it probably exaggerates differences between layers. The slab's free faces can set its gap. The melt's height is fixed by an assumed volume for each oxide, which the added thickness mostly repeats.", "note": "This is one small glass. Its step scatters from glass to glass by 0.6 to 1.2 V, depending on the layer, so only the mean of many is a prediction. A state's shares are as the DFT code divides it among the atoms, and another division would give other shares.", "zero_of_the_shifts": "The blank only adds HfO₂ to HfO₂, which should shift nothing, yet its vacuum step lies 0.26 ± 0.05 V from that of the stack with no layer, for an unknown cause. So the zero of these shifts is unsure by about that much, and those from the blank were mostly more negative than the measured ones.", "threshold_shift_of_all_cells_V": {"mean": -1.138, "standard_error": 0.086, "cells": 128, "mean_from_the_stack_with_no_layer": -0.874}, "r2SCAN": {"vacuum_step_hafnia_less_silica_eV": 1.15, "slab_gap_eV": 2.889, "highest_filled_state_shares": {"Si": 0.0, "O": 0.96, "Hf": 0.04, "Na": 0.0, "Ca": 0.0}, "lowest_empty_state_shares": {"Si": 0.26, "O": 0.67, "Hf": 0.0, "Na": 0.02, "Ca": 0.04}, "threshold_shift_V": -2.983, "largest_force_left_eV_per_angstrom": 0.072, "dopants": {"Ca": {"effective_coordination_number": 4.96, "oxygen_bond_angstrom": 2.36, "share_of_its_oxygens_on_Si": 0.7, "share_of_its_oxygens_on_Hf": 0.52}, "Na": {"effective_coordination_number": 4.25, "oxygen_bond_angstrom": 2.433, "share_of_its_oxygens_on_Si": 0.22, "share_of_its_oxygens_on_Hf": 0.89}}, "Si_O_Si_bridges": 40, "oxygens_on_one_Si": 16, "O_O_bonds": 0}, "structure_from_the_learned_potentials": {"cell_angstrom": [10.5, 10.5, 29.0], "elements": "Si O O O O Si O Si O O O O O O O O Si O O O O Si Si O Si Si Si Si O O O O O O O O O Si O O O Si Si O O O Si O Si Si Si Si O O Si O O O O O O O Si Si O O Si Si O Si O O Hf O O O Hf O O Hf O Hf Hf Hf O O O Hf Hf Hf O O O O O O O O O O O Hf O Hf Hf O O O Hf Hf O Hf O Hf O O O O O Hf Hf O O O O O Hf O O O O Hf Hf O Hf O O O O O O O Hf Hf O Na O Ca O Ca O O O Ca Ca O Ca Ca Na", "tags": "111110011001101000000000011101110111111111001001100110110110101100000001212111111121211212121212122122221121111111212222212221112212211122221222111111111111111", "positions_angstrom": [[2.781, 10.151, 11.16], [10.465, 6.449, 11.888], [2.688, 10.134, 15.455], [2.976, 8.655, 11.709], [2.723, 6.118, 12.169], [8.188, 0.898, 6.983], [1.486, 5.811, 5.334], [5.634, 5.922, 13.556], [2.354, 7.531, 15.114], [5.612, 6.841, 7.331], [10.018, 4.666, 8.593], [10.142, 0.269, 12.164], [1.569, 5.694, 9.913], [2.063, 1.444, 7.954], [8.753, 9.605, 10.532], [3.98, 1.221, 6.005], [5.26, 0.381, 6.576], [0.76, 6.857, 7.649], [5.217, 0.581, 8.177], [10.128, 4.132, 6.087], [8.543, 2.496, 7.31], [6.962, 6.324, 8.129], [1.515, 7.2, 6.243], [6.756, 0.891, 6.171], [4.861, 9.972, 9.285], [3.788, 7.305, 11.957], [9.242, 0.715, 10.848], [0.933, 0.493, 13.142], [9.312, 0.175, 6.009], [4.839, 7.038, 10.742], [9.014, 7.807, 14.94], [6.861, 2.05, 15.129], [3.102, 7.544, 6.457], [1.683, 10.237, 10.009], [4.85, 5.124, 14.674], [2.365, 0.59, 12.385], [6.247, 9.388, 9.898], [6.227, 6.202, 10.898], [4.159, 0.203, 10.538], [10.224, 1.344, 9.667], [7.617, 6.835, 11.341], [1.309, 5.665, 11.517], [1.259, 4.335, 6.048], [4.125, 8.691, 8.592], [4.771, 7.31, 13.272], [7.865, 5.227, 7.264], [2.407, 1.551, 6.324], [1.061, 4.083, 11.921], [0.54, 3.631, 13.428], [0.943, 5.465, 8.47], [9.067, 4.085, 7.342], [7.725, 9.186, 9.298], [7.126, 6.375, 13.924], [0.387, 9.993, 7.873], [1.612, 8.929, 15.247], [0.752, 2.018, 13.655], [1.448, 0.438, 5.628], [0.816, 9.544, 13.885], [7.511, 0.223, 17.044], [7.754, 7.709, 8.562], [6.518, 5.469, 9.462], [8.077, 10.421, 8.328], [7.704, 6.931, 15.347], [6.788, 0.496, 15.586], [0.643, 8.482, 5.691], [5.111, 9.277, 6.252], [0.287, 9.986, 6.25], [4.492, 8.036, 7.135], [2.027, 2.975, 5.59], [0.948, 0.635, 8.874], [1.867, 4.512, 7.551], [5.245, 0.04, 15.663], [8.514, 9.701, 22.127], [3.349, 1.154, 17.988], [4.633, 9.694, 23.614], [8.15, 5.663, 16.239], [3.648, 1.284, 15.965], [6.026, 9.836, 19.386], [6.242, 1.86, 18.745], [2.758, 3.217, 18.317], [3.609, 2.552, 14.39], [4.744, 8.21, 19.551], [0.679, 0.94, 23.224], [3.198, 4.23, 15.421], [7.398, 0.952, 21.844], [3.712, 8.05, 17.795], [2.51, 5.075, 17.225], [5.93, 0.947, 23.238], [9.162, 9.58, 16.269], [3.271, 6.185, 22.133], [5.893, 6.73, 19.032], [1.824, 9.687, 23.652], [8.712, 6.299, 19.964], [4.633, 6.189, 23.615], [3.216, 6.474, 19.937], [1.825, 6.185, 23.652], [0.855, 2.956, 18.872], [7.078, 6.201, 23.666], [1.828, 2.686, 23.651], [7.715, 4.569, 18.545], [4.683, 4.445, 21.65], [0.681, 7.938, 23.229], [4.679, 0.942, 21.652], [0.68, 4.438, 23.228], [7.528, 6.495, 18.146], [9.528, 3.549, 17.111], [4.636, 2.697, 23.607], [6.572, 7.603, 16.265], [0.074, 1.944, 17.054], [2.178, 6.886, 18.383], [1.33, 4.501, 14.534], [4.655, 0.916, 19.552], [5.823, 5.091, 12.116], [9.542, 4.235, 19.266], [9.926, 0.952, 21.64], [3.579, 2.684, 20.018], [9.93, 7.946, 21.645], [4.683, 7.937, 21.655], [9.883, 9.701, 23.598], [5.93, 4.447, 23.24], [8.516, 6.201, 22.133], [1.916, 2.519, 16.407], [7.401, 7.949, 21.848], [7.079, 2.698, 23.66], [7.076, 9.699, 23.657], [8.704, 9.598, 20.07], [9.851, 7.973, 19.533], [7.742, 10.098, 14.616], [2.152, 0.937, 21.836], [9.884, 6.196, 23.606], [8.69, 2.474, 19.9], [8.514, 2.702, 22.129], [3.269, 9.688, 22.135], [0.207, 5.978, 18.434], [7.879, 0.684, 19.091], [3.458, 9.787, 20.072], [9.928, 4.449, 21.644], [2.156, 7.936, 21.843], [7.401, 4.454, 21.849], [2.152, 4.437, 21.838], [1.165, 8.437, 19.16], [9.886, 2.697, 23.6], [5.932, 7.945, 23.242], [3.269, 2.689, 22.13], [9.881, 0.86, 15.518], [4.994, 2.668, 12.724], [0.537, 8.882, 16.428], [9.123, 8.155, 12.6], [8.217, 1.798, 11.378], [6.708, 3.362, 17.027], [9.767, 0.449, 18.112], [8.77, 8.135, 17.809], [9.45, 3.878, 13.441], [10.44, 5.53, 16.164], [8.904, 4.767, 11.461], [4.361, 3.252, 16.825], [8.639, 1.735, 13.761], [4.469, 8.33, 15.732], [0.995, 0.364, 19.849]]}, "structure_after_r2SCAN": {"cell_angstrom": [10.5, 10.5, 29.0], "elements": "Si O O O O Si O Si O O O O O O O O Si O O O O Si Si O Si Si Si Si O O O O O O O O O Si O O O Si Si O O O Si O Si Si Si Si O O Si O O O O O O O Si Si O O Si Si O Si O O Hf O O O Hf O O Hf O Hf Hf Hf O O O Hf Hf Hf O O O O O O O O O O O Hf O Hf Hf O O O Hf Hf O Hf O Hf O O O O O Hf Hf O O O O O Hf O O O O Hf Hf O Hf O O O O O O O Hf Hf O Na O Ca O Ca O O O Ca Ca O Ca Ca Na", "tags": "111110011001101000000000011101110111111111001001100110110110101100000001212111111121211212121212122122221121111111212222212221112212211122221222111111111111111", "positions_angstrom": [[2.792, 10.111, 11.174], [10.392, 6.449, 11.997], [2.634, 9.988, 15.681], [2.988, 8.625, 11.754], [2.63, 6.091, 12.201], [8.188, 0.898, 6.983], [1.486, 5.811, 5.334], [5.63, 5.757, 13.553], [2.479, 7.459, 15.014], [5.612, 6.841, 7.331], [10.018, 4.666, 8.593], [10.232, 0.095, 12.163], [1.482, 5.68, 9.955], [2.063, 1.444, 7.954], [8.775, 9.579, 10.519], [3.98, 1.221, 6.005], [5.26, 0.381, 6.576], [0.76, 6.857, 7.649], [5.217, 0.581, 8.177], [10.128, 4.132, 6.087], [8.543, 2.496, 7.31], [6.962, 6.324, 8.129], [1.515, 7.2, 6.243], [6.756, 0.891, 6.171], [4.861, 9.972, 9.285], [3.738, 7.236, 12.029], [9.286, 0.656, 10.919], [0.983, 0.395, 13.185], [9.312, 0.175, 6.009], [4.746, 6.979, 10.772], [8.932, 7.68, 14.936], [6.844, 1.904, 15.18], [3.102, 7.544, 6.457], [1.718, 10.232, 9.99], [4.824, 4.83, 14.548], [2.393, 0.538, 12.412], [6.25, 9.386, 9.88], [6.195, 6.262, 10.913], [4.163, 0.164, 10.545], [10.232, 1.313, 9.708], [7.49, 7.017, 11.446], [1.205, 5.63, 11.57], [1.259, 4.335, 6.048], [4.125, 8.691, 8.592], [4.793, 7.156, 13.303], [7.865, 5.227, 7.264], [2.407, 1.551, 6.324], [0.967, 4.063, 12.027], [0.563, 3.55, 13.541], [0.943, 5.465, 8.47], [9.067, 4.085, 7.342], [7.735, 9.178, 9.307], [7.168, 6.004, 14.001], [0.387, 9.993, 7.873], [1.631, 8.767, 15.287], [0.712, 1.914, 13.677], [1.448, 0.438, 5.628], [0.869, 9.459, 13.941], [7.521, 0.14, 17.141], [7.754, 7.709, 8.562], [6.525, 5.542, 9.483], [8.077, 10.421, 8.328], [7.72, 6.716, 15.4], [6.799, 0.353, 15.678], [0.643, 8.482, 5.691], [5.111, 9.277, 6.252], [0.287, 9.986, 6.25], [4.492, 8.036, 7.135], [2.027, 2.975, 5.59], [0.948, 0.635, 8.874], [1.867, 4.512, 7.551], [5.26, -0.114, 15.774], [8.554, 9.5, 22.312], [3.353, 0.998, 18.173], [4.673, 9.493, 23.798], [8.241, 5.524, 16.353], [3.643, 1.096, 16.154], [6.037, 9.631, 19.53], [6.254, 1.662, 18.962], [2.787, 3.048, 18.49], [3.591, 2.322, 14.579], [4.751, 8.001, 19.729], [0.719, 0.738, 23.409], [3.248, 4.029, 15.565], [7.439, 0.751, 22.029], [3.68, 7.846, 17.966], [2.532, 4.913, 17.349], [5.971, 0.746, 23.422], [9.184, 9.392, 16.403], [3.311, 5.984, 22.318], [5.906, 6.576, 19.053], [1.864, 9.486, 23.836], [8.719, 6.113, 20.125], [4.673, 5.988, 23.8], [3.243, 6.272, 20.107], [1.866, 5.983, 23.837], [0.867, 2.786, 19.022], [7.119, 6.0, 23.85], [1.868, 2.485, 23.836], [7.763, 4.381, 18.694], [4.723, 4.244, 21.835], [0.722, 7.737, 23.413], [4.72, 0.741, 21.837], [0.72, 4.236, 23.412], [7.577, 6.289, 18.263], [9.475, 3.248, 17.225], [4.676, 2.496, 23.792], [6.527, 7.359, 16.246], [0.106, 1.722, 17.251], [2.174, 6.678, 18.579], [1.421, 4.346, 14.642], [4.659, 0.72, 19.753], [5.916, 5.047, 12.065], [9.562, 4.036, 19.497], [9.966, 0.75, 21.825], [3.579, 2.49, 20.19], [9.971, 7.745, 21.83], [4.724, 7.736, 21.84], [9.924, 9.5, 23.783], [5.97, 4.246, 23.424], [8.557, 6.0, 22.318], [1.926, 2.372, 16.578], [7.442, 7.748, 22.032], [7.119, 2.497, 23.844], [7.116, 9.497, 23.842], [8.718, 9.412, 20.248], [9.826, 7.798, 19.72], [7.786, 9.989, 14.715], [2.193, 0.736, 22.021], [9.925, 5.994, 23.791], [8.725, 2.254, 20.054], [8.555, 2.5, 22.314], [3.309, 9.487, 22.319], [0.211, 5.712, 18.601], [7.886, 0.473, 19.255], [3.482, 9.581, 20.232], [9.968, 4.248, 21.829], [2.197, 7.735, 22.028], [7.441, 4.253, 22.034], [2.193, 4.236, 22.023], [1.14, 8.226, 19.305], [9.927, 2.496, 23.785], [5.972, 7.743, 23.427], [3.309, 2.488, 22.314], [9.984, 0.647, 15.663], [5.402, 2.532, 13.369], [0.512, 8.56, 16.416], [9.192, 8.311, 12.696], [8.27, 1.66, 11.579], [6.777, 3.076, 17.253], [9.771, 0.19, 18.241], [8.764, 7.974, 17.946], [9.49, 3.807, 13.774], [10.48, 5.163, 16.363], [8.6, 5.028, 12.17], [4.404, 3.076, 16.982], [8.744, 1.597, 13.955], [4.454, 8.186, 15.918], [1.048, 0.136, 20.036]]}, "run_times": ["melt and quench of 2 cells with the learned potential PET-MAD, 64 runs (159 atoms): 2,047 to 5,089 s each on 4 vCPUs (AMD EPYC, Intel Xeon).", "r²SCAN relaxation, 128 runs (159 atoms): 94 to 1,174 s each on 16 vCPUs (AMD EPYC, Intel Xeon).", "HSE06 single point, 4 runs (159 atoms): 416 to 817 s each on 16 vCPUs (AMD EPYC, Intel Xeon)."]}